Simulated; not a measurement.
{"material": "amorphous SiO₂/largely crystalline HfO₂ with an oxide layer of 75% Tb and 25% Sc", "family": "dipole layers between amorphous silica and largely crystalline hafnia", "design": {"dopant": "Sc", "codopant": "Tb", "share": 75}, "added_cations_1e14_per_cm2": {"Sc": 1.81, "Tb": 5.44}, "method": "Learned potentials made this structure. NEP89 quenched the two films, and PET-MAD relaxed them, and then, with every mass set to 25 u, melted the middle of the stack at 5000 K, held it at 3200 K for 4.5 ps, cooled it to 1400 K in 9 ps and then to 100 K, and relaxed it. r²SCAN in our DFT code at 500 eV (PAW, Γ point, dipole correction) then relaxed it for up to 12 steps, towards 0.12 eV/Å. Atoms tagged 0 stayed where the potentials put them, and those tagged 2 moved as one body. The undoped stacks' and crystalline oxides' values were calculated beforehand in our DFT code, with the same PAW files. A threshold shift is the vacuum step of a blank, which is the same stack with a layer of HfO₂, less this stack's. The learned potential is poor for open 4f shells, so it melted Y in place of Tb, and only the DFT relaxation tells the two apart. There Tb is trivalent, with its 4f electrons held in the core, so their levels are left out of the gap.", "check_against_measurements": "This method missed its check: for six elements, differences between mean shifts were 0.32 V off, where 0.25 was allowed and predicting no change gives 0.44. That supports a large change's direction, and not its size. The other quantities are unchecked. Measured with Sc alone, in other stacks: −0.05 V for a whole film of its oxide, with fixed charge taken out (Adachi et al., ECS Transactions 11(4), 157, 2007). No measured shift was compared for Tb.", "limits": "There is no silicon channel, gate metal or fixed charge, and the layer was put at the interface by hand. The potentials have no explicit long-range electrostatics. PET-MAD's energies favour large dipoles more than r²SCAN's do, so it probably exaggerates differences between layers. The slab's free faces can set its gap. The melt's height is fixed by an assumed volume for each oxide, which the added thickness mostly repeats.", "note": "This is one small glass. Its step scatters from glass to glass by 0.6 to 1.2 V, depending on the layer, so only the mean of many is a prediction. A state's shares are as our DFT code divides it among the atoms, and another division would give other shares.", "caution": "Some of these results are doubtful; see the notes after them.", "zero_of_the_shifts": "The blank only adds HfO₂ to HfO₂, which should shift nothing, yet its vacuum step lies 0.26 ± 0.05 V from that of the stack with no layer, for an unknown cause. So the zero of these shifts is unsure by about that much, and those from the blank were mostly more negative than the measured ones. This layer's mean shift is negative from the blank and positive from the stack with no layer, so the calculation doesn't show which way it moves a threshold.", "threshold_shift_of_all_cells_V": {"mean": -0.254, "standard_error": 0.078, "cells": 127, "mean_from_the_stack_with_no_layer": 0.014}, "r2SCAN": {"vacuum_step_hafnia_less_silica_eV": -1.413, "slab_gap_eV": 4.19, "highest_filled_state_shares": {"Si": 0.0, "O": 0.94, "Hf": 0.04, "Tb": 0.02, "Sc": 0.0}, "lowest_empty_state_shares": {"Si": 0.0, "O": 0.45, "Hf": 0.51, "Tb": 0.03, "Sc": 0.01}, "threshold_shift_V": -0.562, "largest_force_left_eV_per_angstrom": 0.089, "dopants": {"Sc": {"effective_coordination_number": 4.81, "oxygen_bond_angstrom": 2.062, "share_of_its_oxygens_on_Si": 0.55, "share_of_its_oxygens_on_Hf": 0.45}, "Tb": {"effective_coordination_number": 6.04, "oxygen_bond_angstrom": 2.299, "share_of_its_oxygens_on_Si": 0.4, "share_of_its_oxygens_on_Hf": 0.77}}, "Si_O_Si_bridges": 41, "oxygens_on_one_Si": 14, "O_O_bonds": 0}, "structure_from_the_learned_potentials": {"cell_angstrom": [10.5, 10.5, 29.0], "elements": "Si Si O O O Si O Si Si O O Si O O Si O O O O O O Si O O Si Si Si Si O O O Si O O O O Si O Si O O O O O Si O O O Si O O Si O Si O O Si O O O Si O Si O O O O O Si O Si O O O O Hf O Hf O Hf O O Hf O Hf Hf O O Hf O O O Hf O Hf O Hf O O O Hf O Hf O Hf Hf O Hf O O O O O O O O O O O O Hf O O O O Hf Hf O O Hf O O O Hf Hf Hf O Hf O O Hf O O O Tb O O O Tb O Tb Sc O Tb O O O O Tb Tb O O O Sc", "tags": "01101100010001111011011010111101100111011111110010010011101000001100010021211111222212222112121221111122111221211121212122121212122221222111221111111111111111111111", "positions_angstrom": [[5.265, 9.789, 6.139], [7.518, 5.796, 9.165], [0.655, 5.174, 11.15], [4.364, 3.748, 6.544], [8.62, 5.366, 10.28], [1.049, 6.504, 12.026], [2.082, 4.79, 7.194], [4.171, 7.804, 8.152], [0.012, 1.104, 6.866], [3.464, 9.607, 11.836], [4.382, 6.175, 7.872], [0.307, 8.926, 5.874], [2.952, 1.602, 7.349], [1.695, 1.124, 11.984], [9.245, 8.462, 11.248], [7.874, 1.086, 12.284], [9.513, 3.117, 11.111], [5.263, 8.869, 7.516], [0.234, 4.07, 14.408], [1.393, 6.222, 13.566], [6.665, 4.502, 8.664], [3.69, 8.119, 11.253], [1.771, 2.927, 9.099], [0.81, 10.486, 5.978], [9.2, 0.246, 12.883], [8.231, 9.89, 6.111], [4.81, 9.657, 15.891], [6.536, 7.126, 11.6], [2.788, 3.767, 12.651], [8.758, 9.644, 13.957], [0.596, 0.721, 8.364], [8.067, 2.674, 11.782], [3.033, 3.285, 17.342], [3.448, 6.298, 5.503], [4.139, 8.991, 5.213], [5.027, 7.584, 11.978], [3.042, 0.595, 11.385], [6.952, 2.787, 10.629], [2.056, 1.378, 8.682], [2.371, 7.208, 11.425], [9.38, 8.244, 9.666], [3.618, 8.583, 15.991], [6.502, 6.734, 10.006], [9.966, 2.297, 16.923], [9.975, 4.493, 10.277], [4.283, 1.61, 11.915], [1.498, 8.148, 5.083], [10.365, 4.466, 8.671], [0.79, 5.526, 14.902], [6.758, 9.815, 5.452], [2.825, 8.132, 7.294], [5.877, 3.41, 9.592], [8.307, 6.558, 7.964], [2.994, 7.885, 5.686], [3.988, 8.164, 9.678], [2.949, 0.592, 9.756], [4.18, 3.298, 12.026], [8.932, 0.849, 6.503], [7.692, 8.278, 11.704], [9.318, 9.075, 5.185], [3.603, 5.219, 6.764], [0.397, 2.699, 6.755], [4.455, 2.186, 7.15], [5.073, 0.924, 6.313], [4.67, 3.917, 10.592], [10.234, 7.436, 11.993], [5.297, 2.321, 8.549], [10.45, 8.149, 7.293], [1.056, 3.74, 7.864], [7.751, 3.352, 13.231], [9.045, 8.014, 8.122], [8.076, 9.159, 7.544], [2.085, 5.736, 23.857], [1.997, 9.964, 20.316], [9.081, 5.736, 23.854], [6.613, 4.977, 14.28], [8.144, 4.735, 15.571], [4.252, 6.578, 19.96], [6.13, 7.124, 19.841], [7.038, 1.323, 19.98], [9.074, 2.927, 23.913], [2.08, 0.486, 23.863], [0.332, 1.778, 23.491], [0.336, 0.524, 21.908], [9.613, 3.007, 18.727], [9.088, 9.615, 22.394], [9.086, 0.488, 23.865], [0.331, 3.251, 22.105], [3.833, 7.026, 23.489], [9.047, 4.509, 20.26], [5.852, 9.971, 20.286], [5.583, 8.176, 23.916], [7.164, 5.3, 19.533], [5.578, 0.486, 23.85], [3.933, 10.485, 19.68], [7.341, 0.519, 21.907], [2.084, 4.364, 22.386], [0.133, 4.727, 18.211], [3.81, 8.438, 19.292], [0.552, 10.133, 17.878], [7.57, 9.235, 15.446], [4.748, 0.786, 16.054], [9.078, 4.362, 22.388], [7.319, 5.772, 21.907], [0.049, 6.029, 19.796], [6.188, 1.831, 17.201], [9.115, 9.511, 20.266], [5.576, 4.366, 22.39], [2.085, 2.928, 23.914], [6.754, 5.889, 17.628], [2.083, 8.178, 23.915], [5.693, 9.643, 14.482], [10.03, 1.423, 13.606], [7.163, 7.156, 15.275], [7.338, 8.497, 22.104], [8.569, 8.504, 16.992], [5.578, 5.734, 23.868], [7.387, 0.444, 18.273], [3.821, 0.517, 21.902], [2.262, 2.091, 14.924], [5.584, 9.608, 22.386], [5.576, 2.926, 23.914], [3.922, 6.062, 18.03], [3.834, 8.493, 22.096], [5.857, 3.115, 15.661], [3.828, 1.777, 23.483], [2.222, 4.912, 18.038], [3.83, 3.24, 22.089], [5.443, 4.671, 20.276], [7.332, 7.026, 23.491], [0.336, 8.497, 22.094], [0.338, 5.774, 21.902], [7.326, 3.246, 22.095], [0.186, 0.254, 19.737], [0.336, 7.03, 23.485], [2.085, 9.614, 22.388], [3.837, 5.77, 21.905], [8.554, 6.472, 16.66], [5.191, 1.658, 19.048], [3.147, 0.163, 17.922], [7.329, 1.78, 23.485], [9.088, 8.176, 23.917], [5.915, 8.972, 16.939], [9.051, 1.642, 20.088], [9.033, 2.793, 15.1], [8.802, 6.723, 18.958], [5.193, 3.531, 13.289], [7.404, 3.157, 18.558], [2.169, 8.676, 17.715], [6.898, 5.931, 12.596], [3.618, 3.816, 15.205], [5.262, 6.872, 16.6], [9.766, 9.96, 11.594], [5.931, 1.415, 14.006], [1.281, 6.987, 18.644], [10.271, 6.499, 15.67], [4.92, 5.656, 15.122], [2.109, 4.982, 20.107], [7.499, 8.736, 18.988], [1.662, 1.534, 17.028], [0.889, 2.083, 19.126], [2.044, 5.311, 15.941], [7.437, 0.979, 15.602], [1.28, 2.521, 13.287]]}, "structure_after_r2SCAN": {"cell_angstrom": [10.5, 10.5, 29.0], "elements": "Si Si O O O Si O Si Si O O Si O O Si O O O O O O Si O O Si Si Si Si O O O Si O O O O Si O Si O O O O O Si O O O Si O O Si O Si O O Si O O O Si O Si O O O O O Si O Si O O O O Hf O Hf O Hf O O Hf O Hf Hf O O Hf O O O Hf O Hf O Hf O O O Hf O Hf O Hf Hf O Hf O O O O O O O O O O O O Hf O O O O Hf Hf O O Hf O O O Hf Hf Hf O Hf O O Hf O O O Tb O O O Tb O Tb Sc O Tb O O O O Tb Tb O O O Sc", "tags": "01101100010001111011011010111101100111011111110010010011101000001100010021211111222212222112121221111122111221211121212122121212122221222111221111111111111111111111", "positions_angstrom": [[5.265, 9.789, 6.139], [7.519, 5.798, 9.158], [0.664, 5.198, 11.132], [4.364, 3.748, 6.544], [8.617, 5.364, 10.276], [1.1, 6.514, 12.008], [2.082, 4.79, 7.194], [4.171, 7.804, 8.152], [0.012, 1.104, 6.866], [3.445, 9.626, 11.832], [4.382, 6.175, 7.872], [0.307, 8.926, 5.874], [2.952, 1.602, 7.349], [1.701, 1.163, 11.928], [9.304, 8.482, 11.23], [7.936, 1.078, 12.231], [9.546, 3.116, 11.065], [5.263, 8.869, 7.516], [0.271, 4.095, 14.371], [1.446, 6.232, 13.543], [6.665, 4.502, 8.664], [3.724, 8.147, 11.248], [1.775, 2.927, 9.097], [0.81, 10.486, 5.978], [9.285, 0.266, 12.821], [8.231, 9.89, 6.111], [4.879, 9.709, 15.743], [6.578, 7.172, 11.558], [2.808, 3.814, 12.594], [8.906, 9.637, 13.889], [0.596, 0.721, 8.364], [8.104, 2.667, 11.719], [3.149, 3.269, 17.262], [3.448, 6.298, 5.503], [4.139, 8.991, 5.213], [5.091, 7.673, 11.958], [3.05, 0.612, 11.357], [6.971, 2.75, 10.585], [2.056, 1.378, 8.682], [2.44, 7.19, 11.422], [9.406, 8.232, 9.654], [3.71, 8.606, 15.835], [6.525, 6.781, 9.968], [10.03, 2.323, 16.849], [9.984, 4.512, 10.266], [4.289, 1.633, 11.872], [1.498, 8.148, 5.083], [10.365, 4.466, 8.671], [0.856, 5.53, 14.875], [6.758, 9.815, 5.452], [2.825, 8.132, 7.294], [5.89, 3.404, 9.576], [8.307, 6.558, 7.964], [2.994, 7.885, 5.686], [3.994, 8.183, 9.669], [2.97, 0.59, 9.732], [4.191, 3.32, 11.979], [8.932, 0.849, 6.503], [7.751, 8.302, 11.692], [9.318, 9.075, 5.185], [3.603, 5.219, 6.764], [0.397, 2.699, 6.755], [4.455, 2.186, 7.15], [5.073, 0.924, 6.313], [4.691, 3.937, 10.555], [10.305, 7.474, 11.976], [5.297, 2.321, 8.549], [10.45, 8.149, 7.293], [1.056, 3.74, 7.864], [7.761, 3.356, 13.149], [9.045, 8.014, 8.122], [8.076, 9.159, 7.544], [2.158, 5.835, 23.743], [2.081, 10.033, 20.198], [9.154, 5.835, 23.739], [6.676, 5.012, 14.211], [8.241, 4.807, 15.463], [4.32, 6.638, 19.839], [6.194, 7.176, 19.712], [7.104, 1.393, 19.864], [9.147, 3.026, 23.799], [2.153, 0.584, 23.749], [0.405, 1.876, 23.377], [0.409, 0.623, 21.793], [9.695, 3.063, 18.636], [9.161, 9.714, 22.279], [9.159, 0.586, 23.75], [0.404, 3.349, 21.99], [3.906, 7.125, 23.375], [9.117, 4.571, 20.149], [5.927, 10.038, 20.17], [5.656, 8.275, 23.802], [7.235, 5.35, 19.408], [5.652, 0.584, 23.735], [4.004, 10.516, 19.54], [7.414, 0.618, 21.792], [2.157, 4.462, 22.271], [0.241, 4.763, 18.118], [3.884, 8.484, 19.15], [0.623, 10.164, 17.779], [7.633, 9.264, 15.313], [4.813, 0.848, 15.881], [9.151, 4.46, 22.273], [7.392, 5.871, 21.793], [0.131, 6.08, 19.679], [6.259, 1.84, 17.081], [9.19, 9.573, 20.156], [5.649, 4.464, 22.275], [2.158, 3.027, 23.8], [6.817, 5.95, 17.517], [2.156, 8.277, 23.801], [5.774, 9.677, 14.344], [10.069, 1.465, 13.547], [7.208, 7.183, 15.163], [7.41, 8.595, 21.99], [8.622, 8.555, 16.863], [5.651, 5.833, 23.753], [7.463, 0.502, 18.157], [3.894, 0.616, 21.788], [2.294, 2.102, 14.817], [5.657, 9.706, 22.272], [5.649, 3.025, 23.8], [3.995, 6.087, 17.92], [3.907, 8.591, 21.982], [6.022, 3.152, 15.54], [3.901, 1.875, 23.369], [2.333, 4.887, 17.973], [3.903, 3.339, 21.974], [5.521, 4.735, 20.159], [7.405, 7.124, 23.377], [0.409, 8.595, 21.98], [0.41, 5.872, 21.788], [7.399, 3.345, 21.98], [0.264, 0.31, 19.629], [0.409, 7.128, 23.371], [2.158, 9.713, 22.273], [3.91, 5.868, 21.791], [8.614, 6.527, 16.562], [5.262, 1.692, 18.906], [3.237, 0.165, 17.775], [7.402, 1.878, 23.371], [9.161, 8.275, 23.802], [5.977, 9.051, 16.811], [9.117, 1.684, 19.966], [9.038, 2.81, 15.051], [8.889, 6.767, 18.82], [5.217, 3.556, 13.221], [7.48, 3.208, 18.438], [2.233, 8.682, 17.55], [6.916, 5.938, 12.505], [3.704, 3.804, 15.124], [5.317, 6.929, 16.482], [9.833, 9.989, 11.522], [6.02, 1.452, 13.864], [1.416, 7.007, 18.59], [10.377, 6.537, 15.653], [4.982, 5.67, 15.052], [2.189, 4.989, 20.03], [7.568, 8.794, 18.874], [1.716, 1.54, 16.908], [0.97, 2.135, 19.024], [2.12, 5.284, 15.888], [7.515, 0.977, 15.494], [1.297, 2.58, 13.212]]}, "notes_on_the_results": {"known_limit": "Where our DFT code holds a lanthanide's 4f shell in the core, it uses pslibrary's PAW files with an added f projector. That projector was set by agreement with VASP, so a repeat in VASP isn't wholly independent. "}, "run_times": ["melt and quench of 2 cells with the learned potential PET-MAD, 64 runs (164 atoms): 1,965 to 4,419 s each on 4 vCPUs (AMD EPYC, Intel Xeon).", "r²SCAN relaxation in our DFT code, 128 runs (164 atoms): 109 to 863 s each on 16 vCPUs (AMD EPYC, Intel Xeon).", "HSE06 single point in our DFT code, 4 runs (164 atoms): 542 to 845 s each on 16 vCPUs (AMD EPYC, Intel Xeon)."]}